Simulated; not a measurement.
{"material": "amorphous Ta₅₇La₃₃Hf₁₀ oxide", "family": "amorphous high-κ oxides", "design": {"base": "Ta", "second": "Hf", "second_percent": 10, "third": "La", "third_percent": 33, "fourth": null, "fourth_percent": 0, "nitrogen": 0}, "nominal_atomic_percent": {"Hf": 3.21, "La": 10.58, "O": 67.95, "Ta": 18.27}, "method": "One cell of this glass, which learned potentials quenched from the melt and DFT then relaxed. One cell's values scatter about the glass's. Springs kept the hot anions from pairing. So fast a quench leaves more disorder than a real glass has, and the composition may really crystallise or unmix. VASP then calculated the cells in r²SCAN+rVV10 at one k-point, without spin. A cell counts as relaxed if no force is over 0.15 eV/Å. A learned potential proposes how the ions follow a strain or a field, and directions in which it slides are pinned. That can leave one cell's modulus a fifth too high. The moduli are Voigt's averages, an upper bound. Neighbours are counted within 1.32 times the cation's usual distance to its three nearest anions, and their means are over the cations. The mean bond length averages each kind of bond's median. The formation energy is from the elements' crystals and molecules, whose runs had their own cutoff and k-meshes, with no correction. The electrons' responses are plain r²SCAN's. The spectrum is of independent electrons on a finer mesh, with the empty bands raised by HSE06's shift. Tauc's line is fitted where α is 30,000 to 200,000 per cm, and no gap is given where it ends well below the cells' lowest transitions. The index is at 633 nm, from ε∞ in a finite field, with that spectrum's dispersion.", "check_against_measurements": {"summary": "Against measurements on dense films and bulk glasses of oxides and oxynitrides, this method's mean error, and its root-mean-square error in a change, were: density 1% low and 5% (45 cases); Young's modulus 18% low and 21% (29 cases); index 1% high and 3% (34 cases); dielectric constant κ 3% low and 37% (76 cases); Tauc gap 13% low and 23% (31 cases, and 1 with no value). Over amorphous materials of all sorts, they were 1% high and 2% for 50 bond lengths, and 1% high and 13% for 53 coordination numbers. No formation energy or thermal conductivity was compared.", "properties": {"density": {"bar": "met", "least_change_taken_as_resolved": "12%"}, "Young's modulus": {"bar": "missed, with an error in a change of 21% (23% among films), against a bar of 11% and 64% for predicting no change", "least_change_taken_as_resolved": "26%"}, "refractive index": {"bar": "missed, with an error in a change of 4.1% among films, against a bar of 3.5% and 19% for predicting no change", "least_change_taken_as_resolved": "7%"}, "dielectric constant κ": {"bar": "missed, with an error in a change of 37% (45% among films), against a bar of 15% and 90% for predicting no change", "least_change_taken_as_resolved": "57%"}, "Tauc gap": {"bar": "missed, with an error in a change of 23%, against a bar of 9% and 39% for predicting no change", "least_change_taken_as_resolved": "26%"}, "mean bond length": {"bar": "missed, with an error in a change of 2.7% among films, against a bar of 2% and 22% for predicting no change", "least_change_taken_as_resolved": "4%"}, "mean coordination number": {"bar": "missed, with an error in a change of 13% (15% among films), against a bar of 10% and 69% for predicting no change", "least_change_taken_as_resolved": "17%"}}}, "known_limit": "In the comparison with measurements, five of nine films with much La or Zr had a calculated κ of 1.6 to 1.8 times the measured one, though two of LaLuO₃ had a third too little. So a rise in κ that comes from adding either may not be real.", "atoms_in_the_cell": {"Hf": 3, "La": 11, "O": 65, "Ta": 17}, "density_g_per_cm3": 7.474, "youngs_modulus_gpa": 80.553, "mean_coordination": 6.516, "mean_bond_length_angstrom": 2.202, "formation_energy_ev_per_atom": -3.378, "bulk_modulus_gpa": 72.706, "shear_modulus_gpa": 30.621, "failures": [], "structure_from_the_learned_potential": {"cubic_cell_side_angstrom": 11.284, "positions_angstrom": {"Hf": [[0.119, 3.443, 5.836], [1.979, 7.564, 5.144], [1.223, 11.108, 5.086]], "La": [[4.628, 9.723, 4.907], [2.754, 7.24, 1.73], [10.773, 4.225, 0.343], [8.949, 10.388, 4.719], [8.397, 2.55, 8.089], [9.577, 7.987, 11.046], [3.916, 0.517, 1.484], [6.533, 10.538, 8.717], [4.044, 1.572, 6.319], [1.08, 1.492, 8.559], [5.247, 6.893, 10.087]], "O": [[5.029, 0.472, 10.444], [7.587, 6.476, 10.663], [10.898, 2.123, 10.314], [8.606, 4.158, 1.191], [5.391, 10.16, 2.527], [3.779, 5.017, 2.872], [0.445, 2.813, 2.131], [9.041, 6.515, 4.811], [1.889, 3.158, 6.904], [9.89, 8.803, 3.269], [0.813, 1.85, 4.588], [5.868, 4.869, 0.839], [3.218, 0.298, 4.576], [1.617, 5.002, 1.419], [3.77, 7.226, 4.096], [2.973, 6.615, 10.714], [8.033, 6.404, 7.218], [1.709, 0.654, 0.591], [1.037, 7.073, 3.303], [4.315, 3.917, 6.015], [8.962, 8.596, 6.281], [7.053, 8.355, 3.872], [3.025, 5.943, 6.156], [3.515, 2.689, 8.712], [10.706, 11.025, 9.084], [5.963, 6.198, 5.296], [2.789, 9.625, 1.112], [7.492, 2.99, 5.895], [6.514, 3.399, 9.981], [1.876, 9.376, 4.363], [2.212, 10.609, 9.584], [1.735, 5.352, 8.584], [5.776, 3.968, 3.868], [10.007, 6.458, 1.79], [1.845, 8.233, 8.508], [4.583, 10.739, 7.243], [5.214, 7.59, 1.206], [4.56, 5.249, 8.609], [8.446, 11.108, 7.238], [3.373, 2.574, 2.679], [11.055, 6.111, 10.327], [10.835, 11.279, 3.699], [2.073, 11.269, 7.018], [6.328, 8.796, 6.471], [8.998, 4.146, 9.803], [6.015, 1.596, 8.192], [8.519, 1.343, 3.784], [10.069, 3.347, 4.276], [4.566, 8.942, 9.137], [8.51, 9.281, 9.212], [10.696, 10.317, 0.28], [6.145, 2.129, 2.276], [1.442, 4.536, 4.434], [9.704, 1.437, 1.414], [8.279, 0.856, 10.074], [10.899, 10.359, 6.267], [4.362, 2.75, 0.303], [10.494, 7.855, 8.266], [7.745, 9.12, 0.939], [3.19, 8.655, 6.458], [10.59, 2.198, 7.177], [10.556, 4.977, 6.927], [5.95, 0.895, 4.912], [0.049, 7.26, 5.601], [0.891, 8.245, 11.157]], "Ta": [[7.631, 4.62, 11.015], [10.44, 1.81, 3.25], [3.161, 9.675, 8.062], [1.912, 3.816, 2.809], [9.953, 6.726, 6.84], [6.421, 8.691, 2.09], [10.385, 7.1, 3.474], [1.39, 6.91, 9.737], [1.41, 10.215, 11.266], [6.933, 2.307, 4.3], [5.049, 3.607, 1.947], [5.045, 2.207, 9.761], [7.353, 7.44, 5.764], [9.875, 0.706, 10.972], [3.152, 4.602, 7.608], [9.777, 9.898, 7.868], [4.427, 5.372, 4.736]]}}, "structure_relaxed_by_dft": {"cubic_cell_side_angstrom": 11.114, "positions_angstrom": {"Hf": [[0.179, 3.437, 5.698], [1.815, 7.261, 5.238], [1.242, 10.924, 4.941]], "La": [[4.459, 9.329, 4.73], [2.461, 7.125, 1.671], [10.962, 3.816, 11.094], [8.646, 10.63, 4.852], [8.373, 2.67, 7.944], [9.404, 7.922, 10.88], [4.1, 0.634, 1.739], [6.423, 10.431, 8.891], [4.156, 1.409, 6.22], [0.967, 1.182, 8.298], [5.146, 6.607, 9.917]], "O": [[4.975, 0.668, 10.45], [7.461, 6.478, 10.532], [10.167, 2.067, 9.499], [8.939, 4.157, 1.066], [5.445, 9.93, 2.55], [3.689, 5.039, 2.752], [0.887, 2.404, 1.834], [8.75, 6.212, 4.762], [1.775, 3.035, 6.838], [9.425, 8.825, 3.668], [1.081, 1.95, 4.391], [5.981, 4.964, 0.882], [3.282, 0.18, 4.303], [1.452, 4.896, 1.55], [3.488, 7.058, 4.063], [2.838, 6.441, 10.51], [7.677, 6.338, 7.109], [0.858, 0.932, 10.782], [0.802, 7.019, 3.317], [4.248, 3.791, 6.066], [8.934, 8.326, 6.314], [6.755, 7.436, 3.405], [3.022, 5.869, 6.495], [3.331, 2.338, 8.554], [10.602, 10.441, 9.141], [5.527, 6.407, 5.544], [2.457, 10.068, 1.304], [7.518, 3.347, 5.83], [6.662, 3.252, 10.058], [1.732, 9.115, 4.462], [2.322, 10.369, 9.424], [1.559, 5.003, 8.659], [5.694, 4.196, 3.899], [9.469, 6.768, 1.851], [1.769, 8.053, 8.258], [4.707, 10.418, 7.102], [4.815, 7.597, 0.984], [4.475, 4.526, 8.903], [8.34, 10.963, 7.255], [3.421, 2.615, 2.828], [10.97, 6.024, 10.575], [10.722, 0.106, 3.599], [2.214, 10.991, 6.797], [6.709, 9.092, 5.463], [8.958, 4.42, 9.469], [5.932, 1.684, 8.102], [8.685, 1.88, 3.755], [10.782, 3.759, 3.678], [4.591, 8.678, 9.022], [8.251, 8.949, 8.965], [10.45, 10.119, 0.543], [6.132, 2.304, 2.315], [1.98, 4.732, 4.613], [9.679, 1.585, 1.24], [8.041, 0.534, 10.128], [10.775, 10.291, 6.263], [4.219, 2.95, 0.36], [10.37, 7.361, 8.408], [7.476, 9.034, 0.696], [3.21, 8.361, 6.365], [10.357, 1.977, 6.576], [10.108, 4.611, 6.888], [6.21, 1.079, 4.871], [11.024, 6.839, 5.685], [0.973, 8.255, 10.877]], "Ta": [[7.746, 4.63, 10.882], [10.53, 1.877, 2.983], [3.204, 9.426, 7.925], [1.849, 3.735, 2.945], [9.601, 6.418, 6.957], [6.251, 8.391, 1.866], [10.017, 7.11, 3.533], [1.255, 6.747, 9.523], [1.241, 10.179, 11.028], [6.977, 2.626, 4.246], [4.992, 3.778, 1.916], [4.971, 2.365, 9.639], [7.225, 7.282, 5.403], [9.76, 0.608, 10.726], [3.048, 4.302, 7.657], [9.558, 9.602, 7.723], [4.187, 5.278, 4.772]]}}, "run_times": ["melt and quench on the learned potential PET-MAD-S 1.6 (with VASP's single points, to correct its pressure), 6 runs (96 to 103 atoms): 6,751 to 9,621 s each on 4 vCPUs (AMD EPYC).", "r²SCAN+rVV10 relaxation in VASP, 6 runs (96 to 103 atoms): 753 to 5,496 s each on 16 vCPUs (AMD EPYC, Intel Xeon).", "r²SCAN response to a field in VASP, 4 runs (97 to 103 atoms): 3,032 to 4,993 s each on 16 vCPUs (AMD EPYC).", "r²SCAN+rVV10 force constants in VASP, 4 runs (97 to 103 atoms): 660 to 1,259 s each on 16 vCPUs (AMD EPYC, Intel Xeon).", "r²SCAN+rVV10 elastic constants in VASP, 6 runs (96 to 103 atoms): 1,592 to 2,421 s each on 16 vCPUs (AMD EPYC, Intel Xeon).", "HSE06 levels in VASP, 4 runs (97 to 103 atoms): 248 to 435 s each on 16 vCPUs (AMD EPYC, Intel Xeon).", "r²SCAN optical spectrum in VASP, 4 runs (97 to 103 atoms): 776 to 1,871 s each on 16 vCPUs (AMD EPYC, Intel Xeon)."]}